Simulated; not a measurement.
{"material": "amorphous Si₆₂Al₃₈ oxynitride with 15% N", "nominal_atomic_percent": {"Al": 14.16, "N": 9.41, "O": 53.33, "Si": 23.1}, "how_its_cells_were_made": "The learned potential PET-MAD-S 1.6 cooled 6 melts of about 102 atoms (starting temperature 3800 to 4400 K) at 85 to 98 K/ps, with its pressure corrected to DFT's, to 45% of their starting temperature, and then to 300 K in a few ps. VASP, in r²SCAN+rVV10 without spin, then relaxed each glass's atoms and volume at 0 K. Springs kept the hot anions from pairing. So fast a quench leaves more disorder than a real glass has, and the composition may really crystallise or unmix.", "cell": "Number 5 of 6. One cell's values scatter about the glass's.", "atoms_in_the_cell": {"Al": 14, "N": 10, "O": 54, "Si": 24}, "structure": {"method": "A learned potential's quench, last relaxed in r²SCAN+rVV10 by our DFT code.", "cubic_cell_side_angstrom": 10.951, "positions_angstrom": {"Al": [[2.48, 9.14, 4.53], [4.41, 4.33, 5.93], [10.28, 1.14, 5.65], [10.22, 6.63, 0.62], [9.47, 1.15, 9.65], [1.02, 0.53, 2.92], [5.19, 8.32, 2.8], [6.95, 0.52, 2.25], [10.02, 9.85, 0.57], [2.51, 3.69, 10.48], [4.52, 4.26, 0.98], [3.93, 1.43, 4.1], [4.0, 1.12, 0.03], [4.94, 3.92, 9.32]], "N": [[2.52, 0.06, 3.97], [5.2, 10.8, 10.62], [4.14, 2.83, 10.71], [9.18, 2.81, 10.49], [3.93, 1.18, 5.95], [4.67, 5.45, 10.56], [9.17, 8.87, 3.84], [4.56, 8.07, 1.04], [1.05, 1.06, 6.29], [6.39, 7.61, 4.0]], "O": [[7.35, 7.57, 8.77], [9.63, 2.74, 5.46], [1.12, 4.6, 3.28], [6.9, 8.86, 0.03], [6.88, 9.78, 5.31], [0.23, 8.12, 0.4], [5.86, 9.95, 2.16], [7.97, 0.41, 3.77], [5.26, 1.21, 8.39], [10.48, 0.52, 3.98], [1.03, 8.35, 4.02], [7.48, 3.04, 3.88], [9.58, 6.08, 7.56], [10.43, 4.85, 1.12], [9.16, 9.34, 10.06], [5.52, 1.47, 3.13], [0.87, 3.19, 10.5], [10.6, 5.42, 9.84], [7.62, 0.97, 9.65], [3.18, 2.8, 3.35], [2.73, 4.14, 6.15], [6.62, 1.38, 6.13], [2.64, 4.25, 1.28], [0.79, 3.3, 7.79], [10.92, 10.19, 2.11], [10.26, 6.61, 5.04], [7.06, 1.86, 1.09], [4.01, 8.24, 4.23], [1.77, 9.64, 9.83], [5.11, 3.44, 7.39], [4.78, 7.92, 9.28], [10.48, 6.73, 2.54], [8.64, 6.95, 0.1], [2.98, 4.22, 8.83], [8.13, 7.61, 6.02], [8.63, 10.57, 1.64], [9.41, 4.45, 3.43], [6.6, 3.5, 9.82], [0.94, 2.17, 2.26], [8.98, 0.12, 6.16], [8.21, 4.97, 5.64], [0.33, 7.71, 8.86], [5.46, 7.98, 6.73], [4.69, 5.93, 5.46], [1.25, 5.77, 7.59], [1.83, 1.14, 8.97], [10.78, 0.3, 10.61], [2.52, 7.15, 10.37], [10.23, 1.29, 8.15], [2.42, 0.56, 0.52], [5.58, 4.12, 2.31], [2.53, 9.66, 6.19], [5.14, 3.26, 4.82], [6.4, 9.85, 8.31]], "Si": [[8.06, 8.14, 10.14], [9.03, 6.29, 6.07], [7.58, 0.27, 5.44], [5.97, 8.28, 8.23], [2.47, 0.28, 5.82], [0.79, 1.68, 7.81], [5.53, 9.41, 0.58], [8.68, 3.73, 4.69], [10.51, 7.77, 3.92], [5.95, 3.08, 3.45], [10.42, 3.91, 10.64], [7.67, 8.47, 4.71], [1.96, 3.38, 2.55], [5.18, 7.4, 5.23], [7.51, 2.5, 10.64], [10.65, 5.07, 2.76], [10.91, 6.22, 8.41], [1.99, 4.34, 7.52], [6.16, 0.18, 9.24], [5.2, 1.81, 6.87], [1.3, 8.15, 10.09], [1.44, 0.21, 10.24], [9.44, 10.47, 3.12], [4.19, 7.06, 10.58]]}}, "density": {"method": "The volume that VASP's r²SCAN+rVV10 gave after the learned potential's quench.", "known_error": "It was 4% from the measured density (root mean square) in 45 oxide glasses and dense films.", "g_per_cm3": 2.6}, "thermal_conductivity": {"method": "Calculated by the harmonic theory of Allen and Feldman, in r²SCAN+rVV10 without spin, by our plane-wave PAW DFT code. That relaxed the cell's atoms again at its volume, to 0.003 eV/Å, and found its force constants by perturbation theory, at 500 eV and Γ. They were interpolated to 4×4×4 wavevectors, with the long-ranged forces of the Born charges. A mode's diffusivity sums its couplings to the others by the heat flux, and we gave that sum's delta function a Gaussian's standard deviation of 1.5 meV, which is four spacings of the lower half of the modes. The modes have Bose–Einstein statistics, and the structure is frozen at every temperature. Anharmonicity, the long free paths of sound waves, any electrons' heat and a film's interfaces are left out.", "known_error": "It usually reads low, and it failed its check on films. For about 55 bulk oxide glasses at room temperature, it gave a median 0.8 of the measured value, and 0.65 to 1.1 for eight in ten. About a quarter of those were measured as diffusivities, which we multiplied by our own heat capacities. For 19 oxide and nitride films the median was 0.8 too, but that range was 0.5 to 1.6, and it predicted the changes between one laboratory's films no better than assuming none. In–Zn and In–Ga–Zn oxides read 0.45 to 0.75, and no oxide of Hf or Zr could be checked. Other temperatures are nearly unchecked, and the cold values can be much lower still, as Si₃N₄'s was at 100 K.", "at_300_k_w_per_m_k": 1.09, "along_x_y_and_z_at_300_k_w_per_m_k": [1.18, 1.11, 0.99], "by_temperature_w_per_m_k": {"100 K": 0.478, "150 K": 0.708, "200 K": 0.876, "250 K": 0.999, "300 K": 1.09, "400 K": 1.22, "500 K": 1.29, "600 K": 1.34}}, "dielectric_response": {"method": "Perturbation theory in r²SCAN+rVV10 by our DFT code, on a shifted 2×2×2 mesh, with the ions' part from the harmonic modes at Γ. One soft mode can dominate that part in a cell.", "known_error": "These weren't themselves checked against measurements. In 356 oxide cells both constants were a median 2% above those of a method in VASP, whose static constant erred by about 25% against measured oxides. That one was 1.6 to 1.8 times too high for five of nine films with much La or Zr, and only 0.4 to 0.6 of the four highest measured constants, those of Nb₂O₅, SrTa₂O₆, LaLuO₃ and a bismuth borate.", "electronic_dielectric_constant": 2.6, "static_dielectric_constant": 6.2, "mean_born_charges_e": {"Al": 2.69, "N": -2.06, "O": -1.74, "Si": 3.21}}, "run_times": ["r²SCAN+rVV10 relaxation, perturbation theory with a field and Allen–Feldman sums in our DFT code (102 atoms): 346 s on 16 vCPUs (AMD EPYC)."]}